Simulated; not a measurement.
{"formula": "Ti5Nb2", "space_group": "C2/c", "property": "relaxed structure and formation energy", "method": {"name": "r²SCAN", "program": "dft", "known_error": "On alloys and other crystals with few anions or none in our tests, it missed measured formation enthalpies by 0.05 eV per atom and volumes by 1.5% on average. Its competing phases and elements may have used any of our builds. Put on one zero, their energies agreed within 0.13 meV per atom in nine of ten, but about one magnetic run in fifty ended in another state."}, "notes": ["A learned potential took the relaxation's first steps, and DFT finished it. No distortion of lower symmetry was looked for, except any that an order of spins or orbitals brings, so the crystal may be unstable against one.", "The hull is built from a list of measured and predicted phases of these elements, in the same method. Most of those were relaxed by a learned potential and then loosely by DFT, which in a few left the potential's cell as it was.", "In our tests the cohesive energies of 22 transition metals missed by 0.4 eV per atom on average, and a compound carries its elements' errors in proportion.", "The states at the Fermi level are averaged over about 0.1 eV.", "A label such as Ti1 counts that element's sites, in the structure's order.", "The formation energy is relative to ω-Ti (lower in r²SCAN than its usual form) and bcc Nb.", "Our list of phases has no other structure of this formula, so none was compared."], "structure": {"cell": {"a": 17.006, "b": 5.309, "c": 5.451, "beta": 93.65}, "sites": [["Ti", "4e", 0, 0.1137, 0.25], ["Ti", "8f", 0.1439, 0.1077, 0.5196], ["Ti", "8f", 0.2143, 0.4027, 0.1655], ["Nb", "8f", 0.0722, 0.3723, 0.8809]], "relaxed_in": "r²SCAN", "before_relaxation": {"source": "a calculated one from the Alexandria database", "space_group": "C2/c", "cell": {"a": 17.11, "b": 5.296, "c": 5.454, "beta": 93.85}, "sites": [["Ti", "4e", 0, 0.1145, 0.25], ["Ti", "8f", 0.1441, 0.1058, 0.5181], ["Ti", "8f", 0.2147, 0.4038, 0.1669], ["Nb", "8f", 0.0727, 0.3733, 0.8801]]}}, "values": {"formation_energy_eV_per_atom": 0.077, "energy_above_hull_meV_per_atom": 77, "cohesive_energy_eV_per_atom": 5.11, "band_gap_eV": 0.0, "states_at_fermi_level_per_eV_per_atom": 0.98, "unenhanced_sommerfeld_coefficient_mJ_per_K2_per_mol_of_atoms": 2.31, "density_g_per_cm3": 5.75, "volume_Å3_per_atom": 17.54, "magnetic_order": "none", "dimensions_of_bonding": 3, "is_polar": false, "nearest_neighbours_Å": {"Nb–Nb": 2.76, "Ti–Ti": 2.76, "Ti–Nb": 2.77}, "neighbours": {"Ti1": "6 Ti (2 at 2.77, 2 at 2.98 and 2 at 3.06 Å) and 6 Nb (2 at 2.79, 2 at 2.93 and 2 at 3.06 Å) [anticuboctahedron]", "Ti2": "3 Nb (1 at 2.77, 1 at 2.90 and 1 at 3.09 Å) and 9 Ti at 2.77 to 3.06 Å [anticuboctahedron]", "Ti3": "10 Ti at 2.76 to 3.05 Å and 2 Nb at 2.79 and 3.00 Å [anticuboctahedron]", "Nb": "4 Nb (1 at 2.76, 2 at 3.04 and 1 at 3.16 Å) and 8 Ti at 2.77 to 3.09 Å [anticuboctahedron]"}, "lowest_mixture_of_other_formulas": [{"formula": "Ti", "share_of_atoms": 0.714}, {"formula": "Nb", "share_of_atoms": 0.286}], "energy_above_that_mixture_meV_per_atom": 77}, "notes_on_the_results": {"notes": ["The relaxed crystal is itself among the listed phases, one from Alexandria.", "No lower state came from starting with parallel or opposed spins."]}, "run_times": {"relaxation_and_ground_state": ["The learned potential PET-MAD, first guess at the structure, which DFT may not use (14 atoms): 13 s on 4 vCPUs (Intel Xeon).", "r²SCAN single point (14 atoms, 36 k-points, spin-polarised): 28 s on 4 vCPUs (AMD EPYC).", "r²SCAN single point, 19 runs: from 10 s (14 atoms, 192 k-points, light settings) to 49 s (14 atoms, 192 k-points, spin-polarised, light settings) on 16 vCPUs, summing to 7.6 min.", "r²SCAN relaxation (14 atoms, 192 k-points, 7 steps): 23 s on 16 vCPUs (AMD EPYC).", "r²SCAN single point with band energies (14 atoms, 192 k-points, bands at 254 k-points): 33 s on 16 vCPUs (AMD EPYC).", "Together these used 2.3 vCPU-hours."]}}